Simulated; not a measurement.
{"formula": "La2Te3", "space_group": "Pnma", "property": "band gap", "method": {"name": "HSE06, without phonons or spin–orbit coupling, but for the values that name the coupling", "program": "dft", "known_error": "In our tests on 27 semiconductors to which it gave under 1 eV, HSE06 missed the measured gap by 0.2 eV on average."}, "notes": ["The change that spin–orbit coupling makes to the gap is from HSE06 made self-consistent with it.", "In our tests on 16 gaps under 4 eV, HSE06 with the coupling was 0.2 eV narrower than measured on average, and it can be 1 eV narrower in an ionic crystal.", "The remaining notes are on the crystal's structure and ground state.", "The ground state's band edges weren't searched for again with spin–orbit coupling, so its gap with that may be too wide. The ground state's two gaps alone don't show whether spin–orbit coupling has inverted the bands."], "caution": "The crystal's structure or ground state is in some doubt; see the notes after the results.", "values": {"band_gap_eV": 0.55, "gap_type": "direct", "valence_top_at": "Γ", "conduction_bottom_at": "Γ", "least_direct_gap_eV": 0.55, "band_gap_with_spin_orbit_eV": 0.37, "least_direct_gap_with_spin_orbit_eV": 0.37}, "measured": ["Measured on La2Te3 (I-43d): band gap 1.4 eV."], "structure": {"cell": {"a": 12.474, "b": 4.524, "c": 12.114}, "sites": [["La", "4c", 0.0126, 0.25, 0.1867], ["La", "4c", 0.1942, 0.25, 0.5023], ["Te", "4c", 0.1211, 0.25, 0.9431], ["Te", "4c", 0.2724, 0.25, 0.2017], ["Te", "4c", 0.4543, 0.25, 0.8753]], "relaxed_in": "r²SCAN+rVV10", "starting_structure": "a calculated one from the Alexandria database"}, "ground_state": {"method": "r²SCAN+rVV10", "program": "dft", "energy_above_hull_meV_per_atom": 0, "band_gap_eV": 0.37, "band_gap_with_spin_orbit_eV": 0.22, "magnetic_order": "none"}, "notes_on_the_results": {"notes": ["The remaining notes are on the crystal's structure and ground state.", "Learned potentials relaxed some other structures of this formula and put them higher, and DFT didn't calculate them, so one may still be lower."]}, "run_times": {"this_property": ["HSE06 single point with band energies, 2 runs (20 atoms, bands at 2 k-points): 30 s (12 k-points) and 45 s (24 k-points) on 32 vCPUs (AMD EPYC).", "HSE06+SOC single point (20 atoms, 24 k-points): 4.6 min on 32 vCPUs (AMD EPYC).", "HSE06+SOC single point with band energies (20 atoms, 24 k-points, bands at 5 k-points): 7.2 min on 32 vCPUs (AMD EPYC).", "Together these used 7.0 vCPU-hours."]}}